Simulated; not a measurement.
{"formula": "Ce2Fe2O5S2", "space_group": "I4/mmm", "property": "magnetic ground state among collinear orders", "method": {"name": "r²SCAN", "program": "dft", "known_error": "On insulators without a U in our tests, it told rightly whether a magnet has a net moment or is an antiferromagnet in 124 of 135, missed measured ordered moments by 0.4 μB on average, and gave an order to 9 of 22 that really have none. Its competing phases and elements may have used any of our builds. Put on one zero, their energies agreed within 0.13 meV per atom in nine of ten, but about one magnetic run in fifty ended in another state."}, "notes": ["The moments are spins alone, and a site's is that within a sphere whose radius is about 0.4 of its atom's shortest bond."], "caution": "Some of these results are doubtful; see the notes after them.", "structure": {"cell": {"a": 3.822, "c": 23.29}, "sites": [["Ce", "4e", 0, 0, 0.3388], ["Fe", "4e", 0, 0, 0.0755], ["O", "2a", 0, 0, 0], ["O", "8g", 0, 0.5, 0.1042], ["S", "4e", 0, 0, 0.2102]], "relaxed_in": "r²SCAN", "starting_structure": "a calculated one from the Alexandria database"}, "values": {"magnetic_order": "antiferromagnetic", "kind_of_order_is_decided_in_this_method": true, "net_moment_μB_per_formula_unit": 0.0, "site_moments_μB": {"Fe": [3.48, -3.48]}, "list_of_orders": [{"order": "the ground state's order (spins opposed in all of the Fe–Fe pairs at 3.59 Å, all at 3.83 Å and half at 8.61 Å)", "energy_meV_per_magnetic_atom": -367}, {"order": "spins opposed in all of the Fe–Fe pairs at 3.59 Å, half at 3.83 Å and half at 8.61 Å", "energy_meV_per_magnetic_atom": -299}, {"order": "spins opposed in all of the Fe–Fe pairs at 3.59 Å, none at 3.83 Å and all at 8.61 Å", "energy_meV_per_magnetic_atom": -216}, {"order": "spins opposed in all of the Fe–Fe pairs at 3.59 Å, none at 3.83 Å and none at 8.61 Å", "energy_meV_per_magnetic_atom": -216}, {"order": "parallel spins", "energy_meV_per_magnetic_atom": 0}]}, "ground_state": {"method": "r²SCAN", "program": "dft", "energy_above_hull_meV_per_atom": 130}, "notes_on_the_results": {"notes": ["By their coarse meshes of k-points, the list's energies can be several meV off.", "Spins are opposed in all of the Fe–Fe pairs at 3.52 Å and in all at 3.82 Å. The pairs that O bridges at over 140° are Fe–O–Fe at 3.52 Å (180°) and 3.82 Å (141°), all opposed.", "This is the lowest state found from nine collinear starts. The list's distances and energies, per Fe, are from rougher runs with fewer k-points, on the structure relaxed from parallel spins. With the two compared states relaxed and with the full k-points, this state lies 390 meV per Fe below parallel spins. The list leaves out further states, from −166 up.", "Without a U, the gap in r²SCAN of a compound with moments on an open d shell can be several times too narrow."]}}